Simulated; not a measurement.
{"formula": "Mg6AgGa5", "space_group": "Cmmm", "property": "plasma frequency and Fermi velocity", "method": {"name": "r²SCAN", "program": "The DFT code and BoltzTraP2 26.3.1", "known_error": "In our tests on 28 metals, its plasma frequencies missed the measured ones by 13% in the median and were mostly too high, most of all in the magnets Fe and FeSn, at 1.7 and 2.6 times the measured."}, "notes": ["BoltzTraP2 interpolated the bands from 16005 irreducible k-points. The sums over the Fermi surface are at 300 K, without spin–orbit coupling. The plasma frequency is Drude's, unscreened. All electrons are taken to have one mean free path λ, which isn't calculated. Correlations that make electrons heavier are left out."], "structure": {"cell": {"a": 4.263, "b": 12.824, "c": 8.061}, "sites": [["Mg", "4k", 0, 0, 0.2511], ["Mg", "8n", 0, 0.3328, 0.2449], ["Ag", "2b", 0.5, 0, 0], ["Ga", "2c", 0.5, 0, 0.5], ["Ga", "4i", 0, 0.1632, 0], ["Ga", "4j", 0, 0.1695, 0.5]], "relaxed_in": "r²SCAN", "starting_structure": "a calculated one from the Alexandria database"}, "values": {"plasma_frequency_eV": 7.76, "rms_fermi_velocity_1e5_m_per_s": 11.5, "resistivity_times_mean_free_path_1e-16_ohm_m2": 10.1, "lowest_plasma_frequency_eV": 7.48, "highest_plasma_frequency_eV": 8.02, "resistivity_times_mean_free_path_along_best_axis_1e-16_ohm_m2": 9.62, "resistivity_times_mean_free_path_along_worst_axis_1e-16_ohm_m2": 11.0}, "ground_state": {"method": "r²SCAN", "program": "dft", "energy_above_hull_meV_per_atom": 49, "magnetic_order": "none"}, "notes_on_the_results": {"notes": ["The plasma frequency is 8.02 eV along a, 7.76 along c and 7.48 along b, with a root mean square of 7.76. On their own k-mesh, these sums have 0.32 states per eV and atom at the Fermi level.", "The resistivity times λ is 9.62 × 10⁻¹⁶ Ω m² along a, 9.81 along c and 11.0 along b, with a harmonic mean of 10.1.", "The remaining notes are on the crystal's structure and ground state.", "The crystal's relaxation began in space group P2/m with 12 atoms in the primitive cell, and ended within 0.03 Å of the higher symmetry of space group Cmmm."]}, "run_times": {"this_property": ["r²SCAN single point with band energies, 26 runs (12 atoms, 216 k-points): from 11 s (bands at 68 k-points) to 53 s (bands at 1,778 k-points) on 16 vCPUs, summing to 15 min.", "BoltzTraP2, band interpolation and Boltzmann transport, 5 runs (12 atoms, 9 bands): from 15 s (68 irreducible k-points) to 53 s (2,739 irreducible k-points) on 4 vCPUs (Intel Xeon), summing to 2.0 min.", "BoltzTraP2, band interpolation and Boltzmann transport, 2 runs (12 atoms, 9 bands): 4.0 min (8,096 irreducible k-points) and 21 min (16,005 irreducible k-points) on 32 vCPUs (AMD EPYC).", "Together these used 18 vCPU-hours."]}}